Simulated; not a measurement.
{"formula": "CoSb2", "space_group": "Pnnm", "property": "electron–phonon coupling and superconductivity", "method": {"name": "An attempt at harmonic phonons and their coupling to the electrons by linear response in r²SCAN, without spin–orbit coupling", "program": "dft", "known_error": "In our tests, several metals that have been made had an imaginary phonon in PBEsol, and of the 48 that didn't, three had one in r²SCAN."}, "notes": ["The remaining notes are on the crystal's structure and ground state.", "A real form can lie above another if it is made at high pressure or temperature. DFT can also misrank two forms, as r²SCAN puts rutile above anatase, and hcp Co above bcc.", "r²SCAN puts the magnetic metals Cr, Fe and Co too low in energy beside many of their compounds, so one that has been made can seem unstable, most of all where that element is among its competing phases."], "caution": "The crystal's structure or ground state is in some doubt; see the notes after the results.", "values": {"electron_phonon_coupling_lambda": null, "superconducting_temperature_K": null}, "structure": {"cell": {"a": 5.575, "b": 6.386, "c": 3.391}, "sites": [["Co", "2a", 0, 0, 0], ["Sb", "4g", 0.2006, 0.3581, 0]], "relaxed_in": "r²SCAN", "starting_structure": "a calculated one from the Materials Project"}, "ground_state": {"method": "r²SCAN", "program": "dft", "energy_above_hull_meV_per_atom": 46, "magnetic_order": "none"}, "notes_on_the_results": {"notes": ["No value is given. In r²SCAN it has an imaginary harmonic phonon, of 11.4i meV at q = (0.5, 0, 0.5) in the reciprocal axes of the cell that is given. The crystal may distort, or be held by its atoms' own motion, or the functional may be wrong. Over the two modes of that frequency, Co has 73% of the atoms' mean square displacement and Sb 27%. That displacement is 72% along c and 25% along a. Of the mean square motion between Co and its nearest neighbours (Sb), 9% is along the bonds and the rest across them.", "The remaining notes are on the crystal's structure and ground state.", "Another structure of this formula, one from the Materials Project in space group P2_1/c, lies 10 meV per atom below the crystal."]}, "run_times": {"this_property": ["r²SCAN single point, 2 runs (6 atoms): 5 s (72 k-points) and 13 s (756 k-points) on 4 vCPUs (AMD EPYC).", "r²SCAN relaxation (6 atoms, 320 k-points, 3 steps): 13 s on 4 vCPUs (AMD EPYC).", "r²SCAN DFPT electron–phonon coupling with its ground state, Boltzmann resistivity and Eliashberg equations, stopped early after an imaginary phonon (6 atoms, 324 k-points, 12-point q-mesh): 2.4 min on 60 vCPUs (Intel Xeon).", "Together these used 2.4 vCPU-hours."]}}